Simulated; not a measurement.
{"formula": "CaFe2Al2C", "space_group": "P4/mmm", "property": "magnetocrystalline anisotropy and orbital moments", "method": {"name": "r²SCAN with spin–orbit coupling, in the projected form, by second variation, summed by tetrahedra, without the spins' canting", "program": "dft", "known_error": "On 20 ferromagnetic metals in our tests, given their measured structures and orders, it had the measured easy direction for 16 and the anisotropy constant within a factor of two for 10, but another order can reverse its sign. r²SCAN has no unique form for spins that can tilt. On 60 random magnets with small cells, in the DFT code but with smearing, older PAW data and coarser k-meshes, the spin–orbit part in its multicollinear form, which we trust less, differed from the projected form's by a median of 21%, and had the other sign for 6."}, "notes": ["In the calculated order, spins are opposed in half of the Fe–Fe pairs at 2.76 Å and in all at 3.90 Å. The real crystal's pattern can be another.", "The anisotropy is for 0 K, and includes the dipolar energy. We haven't tested the orbital moments against measurements.", "The remaining notes are on the crystal's structure and ground state.", "r²SCAN puts the magnetic metals Cr, Fe and Co too low in energy beside many of their compounds, so one that has been made can seem unstable, most of all where that element is among its competing phases.", "r²SCAN can give a metal moments that are too large, or that the real one lacks, and can choose the wrong order."], "caution": "The crystal's structure or ground state is in some doubt; see the notes after the results.", "structure": {"cell": {"a": 3.898, "c": 5.741}, "sites": [["Ca", "1a", 0, 0, 0], ["Fe", "2e", 0, 0.5, 0.5], ["Al", "2h", 0.5, 0.5, 0.2329], ["C", "1b", 0, 0, 0.5]], "relaxed_in": "r²SCAN", "starting_structure": "a calculated one from the Alexandria database"}, "values": {"anisotropy_constant_MJ_per_m3": 0.05, "anisotropy_energy_meV_per_magnetic_atom": 0.014, "easy_axis": "[110]", "hard_axis": "c", "direction_is_clear_of_the_k_point_error": false, "orbital_moments_μB": {"spins along [110]": {"Fe": 0.04}, "spins along [1 −1 0]": {"Fe": 0.045}}}, "ground_state": {"method": "r²SCAN", "program": "dft", "energy_above_hull_meV_per_atom": 215, "magnetic_order": "antiferromagnetic"}, "notes_on_the_results": {"notes": ["Spin–orbit coupling is added to the collinear state by second variation. In r²SCAN the spin moments within atomic spheres are Fe ±1.85 μB.", "The easiest direction comes out as [110]. Spins along [1 −1 0] cost 0.0137 meV per magnetic atom more, and along c, the hardest, 0.0229. The barrier between the first two is K = 0.050 MJ/m³, to within about 0.028 from the k-points and how they are summed. K is too near its error, so which direction is easier isn't settled. The order has less symmetry than the crystal, and these directions are for one of its domains.", "In meV per magnetic atom, the energy along [1 −1 0] less that along [110] is made of +0.048 from spin–orbit coupling in second variation with smearing, +0.015 from removing the smearing and −0.049 from the dipolar fields between the atoms (without a sample's shape). Half the change in each element's spin–orbit energy is Ca −0.001, Fe +0.050, Al −0.002, C +0.001. That splits what two elements cause together equally between them, and would add up to the first part if second order were exact.", "Orbital moments are means over a site's atoms, projected on orthogonalised (Löwdin) atomic orbitals, in second variation, and positive where parallel to the atom's spin.", "The dipolar part is summed over the spin density of the run without spin–orbit coupling. It leaves out each atom's field on itself, taking an atom to be all the points that lie nearest to it. With touching spheres as the atoms, it would be −0.046 meV per magnetic atom, in place of −0.049.", "In its projected form, r²SCAN sees the spin density only along the direction that is being tested, so a tilt of the spins away from that direction has no exchange field. Symmetry lets the spins cant when they lie along some of these directions. The projected form leaves out the energy of that canting, which can exceed the whole anisotropy, and reverse its sign.", "The finest k-mesh has 2,000 points. The directions' energies are summed on it by tetrahedra, which have no smearing but converge more slowly with the k-mesh. The density, the spin and orbital moments and the elements' shares have a Gaussian smearing of 0.1 eV. The PAW data and the cutoff, of 561 eV, are the defaults of the DFT code.", "The remaining notes are on the crystal's structure and ground state.", "In its magnetic order, a distortion strains the crystal by up to 1.0%, which is averaged out in the structure that is given."]}, "run_times": {"this_property": ["r²SCAN single point (12 atoms, 250 k-points, spin-polarised): 23 s on 4 vCPUs (Intel Xeon).", "NumPy and SciPy, dipolar sum over the spin density: 4 s on 4 vCPUs (Intel Xeon).", "r²SCAN single point with force-theorem magnetic anisotropy, continued from the converged state (12 atoms, 250 k-points, 2,000-point k-mesh for the non-self-consistent bands, spin-polarised): 7.3 min on 4 vCPUs (Intel Xeon).", "Together these used 31 vCPU-minutes."]}}